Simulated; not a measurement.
{"formula": "Li13P4N10Cl3", "space_group": "Fm-3m", "property": "infrared spectrum", "method": {"name": "r²SCAN, from the harmonic vibrations at Γ and the Born charges", "program": "dft", "known_error": "In our tests of r²SCAN on 200 measured infrared and Raman lines of 41 crystals, half of the frequencies were within 1.6% and nine in ten within 7%, soft ones worst, but no intensity was compared with a measurement."}, "notes": ["Only a few kinds of bond are examined in naming a mode's motion, so it may also stretch others.", "The lines are at their harmonic, transverse frequencies, and a negative one is imaginary. Stability away from Γ wasn't calculated. Intensities are areas, averaged over directions and for a mole of the formula as it's written. A relative one has the largest as 100, and is null where symmetry forbids the line. Only the main shares of the kinetic energy are given.", "The remaining notes are on the crystal's structure and ground state.", "The gap in r²SCAN is typically 20 to 30% too narrow, by our tests."], "caution": "Some of these results are doubtful; see the notes after them.", "structure": {"cell": {"a": 13.852}, "sites": [["Li", "24e", 0.144, 0, 0], ["Li", "32f", 0.3718, 0.3718, 0.3718], ["Li", "48h", 0, 0.1821, 0.1821], ["P", "32f", 0.1776, 0.1776, 0.1776], ["N", "32f", 0.1123, 0.1123, 0.1123], ["N", "48g", 0.1133, 0.25, 0.25], ["Cl", "24e", 0.3162, 0, 0]], "relaxed_in": "r²SCAN", "starting_structure": "a measured one from the Crystallography Open Database"}, "values": {"infrared_active_lines": 15, "strongest_line_cm-1": null, "as_calculated_for_the_unstable_structure": {"strongest_line_cm-1": 550, "its_intensity_km_per_mol": 5466, "total_intensity_km_per_mol": 21189, "highest_polar_longitudinal_frequency_cm-1": 1152, "lines": [{"frequency_cm-1": -48, "symmetry": "T1g", "relative_intensity": null, "raman_active": false, "kinetic_energy": "Li 55%, Cl 43%"}, {"frequency_cm-1": 93, "symmetry": "T2u", "relative_intensity": null, "raman_active": false, "kinetic_energy": "Cl 72%, Li 26%"}, {"frequency_cm-1": 101, "symmetry": "T1u", "relative_intensity": 23, "raman_active": false, "kinetic_energy": "Cl 64%, Li 28%"}, {"frequency_cm-1": 109, "symmetry": "T1g", "relative_intensity": null, "raman_active": false, "kinetic_energy": "Cl 51%, Li 45%"}, {"frequency_cm-1": 118, "symmetry": "Eg", "relative_intensity": null, "raman_active": true, "kinetic_energy": "Cl 68%, Li 32%"}, {"frequency_cm-1": 132, "symmetry": "T2u", "relative_intensity": null, "raman_active": false, "kinetic_energy": "Li 76%, Cl 23%"}, {"frequency_cm-1": 134, "symmetry": "T2g", "relative_intensity": null, "raman_active": true, "kinetic_energy": "Cl 90%"}, {"frequency_cm-1": 161, "symmetry": "T1g", "relative_intensity": null, "raman_active": false, "kinetic_energy": "N 54%, Li 25%, P 17%", "motion": "turns P₄N₁₀ groups"}, {"frequency_cm-1": 168, "symmetry": "T1u", "relative_intensity": 1, "raman_active": false, "kinetic_energy": "Cl 86%"}, {"frequency_cm-1": 176, "symmetry": "T1u", "relative_intensity": 41, "raman_active": false, "kinetic_energy": "Li 57%, P 15%"}, {"frequency_cm-1": 178, "symmetry": "T2u", "relative_intensity": null, "raman_active": false, "kinetic_energy": "N 47%, Li 35%, P 17%", "motion": "turns P₄N₁₀ groups"}, {"frequency_cm-1": 181, "symmetry": "T1g", "relative_intensity": null, "raman_active": false, "kinetic_energy": "Li 72%"}, {"frequency_cm-1": 183, "symmetry": "Eg", "relative_intensity": null, "raman_active": true, "kinetic_energy": "Li 75%, Cl 24%"}, {"frequency_cm-1": 184, "symmetry": "T2g", "relative_intensity": null, "raman_active": true, "kinetic_energy": "Li 48%, P 27%, N 21%"}, {"frequency_cm-1": 184, "symmetry": "A2g", "relative_intensity": null, "raman_active": false, "kinetic_energy": "Li 100%"}, {"frequency_cm-1": 192, "symmetry": "A1g", "relative_intensity": null, "raman_active": true, "kinetic_energy": "Cl 96%"}, {"frequency_cm-1": 196, "symmetry": "T2u", "relative_intensity": null, "raman_active": false, "kinetic_energy": "Li 76%, N 23%"}, {"frequency_cm-1": 197, "symmetry": "Eu", "relative_intensity": null, "raman_active": false, "kinetic_energy": "Li 97%"}, {"frequency_cm-1": 201, "symmetry": "T1u", "relative_intensity": 14, "raman_active": false, "kinetic_energy": "Li 97%"}, {"frequency_cm-1": 206, "symmetry": "T2g", "relative_intensity": null, "raman_active": true, "kinetic_energy": "Li 65%, N 21%"}, {"frequency_cm-1": 219, "symmetry": "T2g", "relative_intensity": null, "raman_active": true, "kinetic_energy": "Li 84%"}, {"frequency_cm-1": 231, "symmetry": "A2u", "relative_intensity": null, "raman_active": false, "kinetic_energy": "Li 99%"}, {"frequency_cm-1": 264, "symmetry": "T1u", "relative_intensity": 26, "raman_active": false, "kinetic_energy": "Li 93%"}, {"frequency_cm-1": 275, "symmetry": "T2g", "relative_intensity": null, "raman_active": true, "kinetic_energy": "Li 83%"}, {"frequency_cm-1": 281, "symmetry": "Eg", "relative_intensity": null, "raman_active": true, "kinetic_energy": "Li 90%"}, {"frequency_cm-1": 303, "symmetry": "Eu", "relative_intensity": null, "raman_active": false, "kinetic_energy": "N 51%, P 33%, Li 16%", "motion": "bends P₄N₁₀ groups"}, {"frequency_cm-1": 304, "symmetry": "T1u", "relative_intensity": 2, "raman_active": false, "kinetic_energy": "Li 92%"}, {"frequency_cm-1": 304, "symmetry": "T1g", "relative_intensity": null, "raman_active": false, "kinetic_energy": "Li 74%, N 25%"}, {"frequency_cm-1": 309, "symmetry": "A1g", "relative_intensity": null, "raman_active": true, "kinetic_energy": "Li 98%"}, {"frequency_cm-1": 311, "symmetry": "T2u", "relative_intensity": null, "raman_active": false, "kinetic_energy": "Li 70%, P 16%"}, {"frequency_cm-1": 325, "symmetry": "T1g", "relative_intensity": null, "raman_active": false, "kinetic_energy": "N 63%, Li 31%", "motion": "bends P₄N₁₀ groups"}, {"frequency_cm-1": 366, "symmetry": "Eg", "relative_intensity": null, "raman_active": true, "kinetic_energy": "Li 79%, N 17%"}, {"frequency_cm-1": 371, "symmetry": "T2u", "relative_intensity": null, "raman_active": false, "kinetic_energy": "N 65%, Li 22%", "motion": "bends P₄N₁₀ groups"}, {"frequency_cm-1": 391, "symmetry": "T2g", "relative_intensity": null, "raman_active": true, "kinetic_energy": "P 43%, N 35%, Li 22%", "motion": "bends P₄N₁₀ groups"}, {"frequency_cm-1": 396, "symmetry": "Eg", "relative_intensity": null, "raman_active": true, "kinetic_energy": "P 44%, N 41%", "motion": "bends P₄N₁₀ groups"}, {"frequency_cm-1": 399, "symmetry": "T1u", "relative_intensity": 1, "raman_active": false, "kinetic_energy": "Li 50%, N 46%"}, {"frequency_cm-1": 399, "symmetry": "T2u", "relative_intensity": null, "raman_active": false, "kinetic_energy": "Li 92%"}, {"frequency_cm-1": 418, "symmetry": "Eu", "relative_intensity": null, "raman_active": false, "kinetic_energy": "N 90%", "motion": "bends P₄N₁₀ groups"}, {"frequency_cm-1": 426, "symmetry": "T1u", "relative_intensity": 9, "raman_active": false, "kinetic_energy": "Li 64%, N 32%"}, {"frequency_cm-1": 431, "symmetry": "T2g", "relative_intensity": null, "raman_active": true, "kinetic_energy": "N 87%", "motion": "bends P₄N₁₀ groups"}, {"frequency_cm-1": 437, "symmetry": "T1u", "relative_intensity": 0, "raman_active": false, "kinetic_energy": "Li 39%, N 34%, P 26%", "motion": "bends P₄N₁₀ groups"}, {"frequency_cm-1": 438, "symmetry": "Eg", "relative_intensity": null, "raman_active": true, "kinetic_energy": "Li 78%, N 19%"}, {"frequency_cm-1": 447, "symmetry": "A1g", "relative_intensity": null, "raman_active": true, "kinetic_energy": "Li 91%"}, {"frequency_cm-1": 467, "symmetry": "T1u", "relative_intensity": 4, "raman_active": false, "kinetic_energy": "Li 49%, N 32%, P 18%"}, {"frequency_cm-1": 482, "symmetry": "A2u", "relative_intensity": null, "raman_active": false, "kinetic_energy": "P 36%, N 32%, Li 32%"}, {"frequency_cm-1": 482, "symmetry": "T2g", "relative_intensity": null, "raman_active": true, "kinetic_energy": "Li 95%"}, {"frequency_cm-1": 490, "symmetry": "T1g", "relative_intensity": null, "raman_active": false, "kinetic_energy": "N 47%, P 33%, Li 20%", "motion": "bends P₄N₁₀ groups"}, {"frequency_cm-1": 505, "symmetry": "Eg", "relative_intensity": null, "raman_active": true, "kinetic_energy": "N 70%, Li 28%", "motion": "bends P₄N₁₀ groups"}, {"frequency_cm-1": 507, "symmetry": "A1g", "relative_intensity": null, "raman_active": true, "kinetic_energy": "Li 89%"}, {"frequency_cm-1": 527, "symmetry": "T2u", "relative_intensity": null, "raman_active": false, "kinetic_energy": "N 55%, P 41%", "motion": "bends P₄N₁₀ groups"}, {"frequency_cm-1": 550, "symmetry": "T1u", "relative_intensity": 100, "raman_active": false, "kinetic_energy": "Li 70%, N 24%"}, {"frequency_cm-1": 564, "symmetry": "T1g", "relative_intensity": null, "raman_active": false, "kinetic_energy": "Li 76%, P 16%"}, {"frequency_cm-1": 576, "symmetry": "A1g", "relative_intensity": null, "raman_active": true, "kinetic_energy": "P 48%, N 36%, Li 16%"}, {"frequency_cm-1": 577, "symmetry": "Eu", "relative_intensity": null, "raman_active": false, "kinetic_energy": "Li 80%, N 18%"}, {"frequency_cm-1": 584, "symmetry": "T2g", "relative_intensity": null, "raman_active": true, "kinetic_energy": "Li 67%, N 30%"}, {"frequency_cm-1": 646, "symmetry": "T2g", "relative_intensity": null, "raman_active": true, "kinetic_energy": "N 62%, P 21%, Li 17%", "motion": "bends P₄N₁₀ groups"}, {"frequency_cm-1": 653, "symmetry": "T1u", "relative_intensity": 9, "raman_active": false, "kinetic_energy": "N 68%, Li 21%", "motion": "bends P₄N₁₀ groups"}, {"frequency_cm-1": 658, "symmetry": "A2u", "relative_intensity": null, "raman_active": false, "kinetic_energy": "Li 63%, P 24%"}, {"frequency_cm-1": 757, "symmetry": "T1u", "relative_intensity": 45, "raman_active": false, "kinetic_energy": "N 62%, P 36%", "motion": "stretches P–N"}, {"frequency_cm-1": 800, "symmetry": "T2g", "relative_intensity": null, "raman_active": true, "kinetic_energy": "N 72%, P 26%", "motion": "stretches P–N"}, {"frequency_cm-1": 804, "symmetry": "A2u", "relative_intensity": null, "raman_active": false, "kinetic_energy": "N 94%", "motion": "stretches P–N symmetrically"}, {"frequency_cm-1": 808, "symmetry": "A1g", "relative_intensity": null, "raman_active": true, "kinetic_energy": "N 97%", "motion": "stretches P–N symmetrically"}, {"frequency_cm-1": 814, "symmetry": "Eu", "relative_intensity": null, "raman_active": false, "kinetic_energy": "P 55%, N 40%", "motion": "stretches P–N"}, {"frequency_cm-1": 868, "symmetry": "T1g", "relative_intensity": null, "raman_active": false, "kinetic_energy": "N 86%", "motion": "stretches P–N antisymmetrically"}, {"frequency_cm-1": 869, "symmetry": "Eg", "relative_intensity": null, "raman_active": true, "kinetic_energy": "N 50%, P 47%", "motion": "stretches P–N"}, {"frequency_cm-1": 871, "symmetry": "T2u", "relative_intensity": null, "raman_active": false, "kinetic_energy": "N 88%", "motion": "stretches P–N antisymmetrically"}, {"frequency_cm-1": 988, "symmetry": "T2g", "relative_intensity": null, "raman_active": true, "kinetic_energy": "N 81%, P 18%", "motion": "stretches P–N"}, {"frequency_cm-1": 998, "symmetry": "T1u", "relative_intensity": 40, "raman_active": false, "kinetic_energy": "N 85%", "motion": "stretches P–N"}, {"frequency_cm-1": 1083, "symmetry": "T2g", "relative_intensity": null, "raman_active": true, "kinetic_energy": "N 64%, P 35%", "motion": "stretches P–N"}, {"frequency_cm-1": 1114, "symmetry": "T1u", "relative_intensity": 72, "raman_active": false, "kinetic_energy": "N 62%, P 37%", "motion": "stretches P–N"}, {"frequency_cm-1": 1120, "symmetry": "A2u", "relative_intensity": null, "raman_active": false, "kinetic_energy": "N 61%, P 39%", "motion": "stretches P–N"}, {"frequency_cm-1": 1177, "symmetry": "A1g", "relative_intensity": null, "raman_active": true, "kinetic_energy": "N 61%, P 38%", "motion": "stretches P–N"}]}}, "ground_state": {"method": "r²SCAN", "program": "dft", "energy_above_hull_meV_per_atom": 0, "magnetic_order": "none"}, "notes_on_the_results": {"notes": ["By symmetry, the optical modes are 7A1g + 8Eg + 13T2g, seen in Raman spectra alone; 15T1u, seen in infrared spectra alone; and A2g + 5A2u + 5Eu + 9T1g + 9T2u, seen in neither.", "No line or strength counts as a value, since the structure is unstable.", "The Born charges, as means over directions and each element's atoms, are 1.11 for Li, 2.77 for P, −2.18 for N and −1.25 for Cl. A line's dipole needn't follow from the mean Born charges, since their principal values run from 0.76 to 1.53 for Li and from −2.94 to −1.43 for N. A flat surface's strongest phonon polariton, at which the permittivity is −1, lies at 1141 cm⁻¹, and most of its motion is that of lines of higher frequency than the one at 550 cm⁻¹.", "An imaginary frequency means that in r²SCAN the crystal would distort along that vibration. Moving the atoms along the vibration at 48i cm⁻¹ would lower the space group to I4/m, R-3 or C2/m, or further, depending on how its components are combined."]}, "run_times": {"this_property": ["r²SCAN DFPT Γ-point phonons, permittivity and Born charges with their ground state (60 atoms, 16 k-points, further k-points of its own for the field's response): 69 s on 16 vCPUs (AMD EPYC)."]}}